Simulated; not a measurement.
{"formula": "Ti2CrPtN", "space_group": "P4/mmm", "property": "altermagnetism and spin splitting", "method": {"name": "r²SCAN", "program": "dft", "known_error": "Its classing of a given order agreed with a second analysis for all 137 antiferromagnets in our tests, so it is as sure as the calculated order and structure."}, "notes": ["The values leave out spin–orbit coupling.", "The remaining notes are on the crystal's structure and ground state.", "r²SCAN can give a metal moments that are too large, or that the real one lacks, and can choose the wrong order.", "r²SCAN puts the magnetic metals Cr, Fe and Co too low in energy beside many of their compounds, so this crystal's energy above the hull may be too high."], "caution": "The crystal's structure or ground state is in some doubt; see the notes after the results.", "structure": {"cell": {"a": 4.088, "c": 3.918}, "sites": [["Ti", "2e", 0, 0.5, 0.5], ["Cr", "1a", 0, 0, 0], ["Pt", "1c", 0.5, 0.5, 0], ["N", "1b", 0, 0, 0.5]], "relaxed_in": "r²SCAN", "starting_structure": "a calculated one from the Alexandria database"}, "values": {"is_altermagnet": false, "largest_spin_moment_within_a_sphere_μB": 2.3}, "ground_state": {"method": "r²SCAN", "program": "dft", "energy_above_hull_meV_per_atom": 61, "magnetic_order": "antiferromagnetic"}, "notes_on_the_results": {"notes": ["In the calculated order, spins are opposed in all of the Cr–Cr pairs at 3.92 Å and in half at 4.09 Å. The real crystal's pattern can be another.", "It isn't an altermagnet, since a translation takes one spin's atoms to the other's, which makes the two spins' bands the same at every k-point. None of the orders that were searched is one.", "The remaining notes are on the crystal's structure and ground state.", "In its magnetic order, a distortion strains the crystal by up to 0.4%, which is averaged out in the structure that is given."]}}